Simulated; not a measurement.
{"formula": "C11H18O3S2", "space_group": "C2", "property": "relaxed structure and formation energy", "method": {"name": "r²SCAN+rVV10", "program": "dft", "known_error": "On molecular and organic crystals with hydrogen in our tests, none with a Hubbard U, it put 14 formation energies 0.1 eV per atom below their measured enthalpies, and made volumes 5% too small, on average. Its competing phases and elements may have used any of our builds. Put on one zero, their energies agreed within 0.13 meV per atom in nine of ten, but about one magnetic run in fifty ended in another state."}, "notes": ["The hull is built from a list of measured and predicted phases of these elements, in the same method. Most of those were relaxed by a learned potential and then loosely by DFT, which in a few left the potential's cell as it was.", "The formation energy leaves out zero-point energy, which matters with so much hydrogen.", "The cohesive energy is relative to free atoms, and not to free molecules.", "An organic compound can lie far above the hull and still keep, since its bonds change only over high barriers.", "The groups are judged by their atoms' distances, and leave out bonds to metals.", "A label such as C1 counts that element's sites, in the structure's order.", "The formation energy is relative to graphite, H₂ molecules, O₂ molecules and orthorhombic S₈.", "Our list of phases has no other structure of this formula, so none was compared.", "In a crystal of molecules, the gap in r²SCAN+rVV10 was typically 35 to 45% narrower than by G₀W₀ in our tests."], "structure": {"cell": {"a": 13.811, "b": 7.837, "c": 11.33, "beta": 102.34}, "sites": [["C", "4c", 0.0166, 0, 0.3243], ["C", "4c", 0.0348, 0.4856, 0.6509], ["C", "4c", 0.0827, 0.5934, 0.2454], ["C", "4c", 0.1075, 0.0552, 0.4172], ["C", "4c", 0.1165, 0.3505, 0.0606], ["C", "4c", 0.1342, 0.7607, 0.2245], ["C", "4c", 0.1767, 0.9078, 0.4625], ["C", "4c", 0.1788, 0.7334, 0.1129], ["C", "4c", 0.1958, 0.42, 0.1635], ["C", "4c", 0.2313, 0.774, 0.7975], ["C", "4c", 0.2467, 0.5782, 0.128], ["H", "4c", 0.0031, 0.3606, 0.6226], ["H", "4c", 0.0233, 0.8993, 0.6394], ["H", "4c", 0.0339, 0.1073, 0.7022], ["H", "4c", 0.0243, 0.5679, 0.1638], ["H", "4c", 0.0756, 0.5319, 0.585], ["H", "4c", 0.085, 0.4751, 0.7393], ["H", "4c", 0.0623, 0.2663, 0.0911], ["H", "4c", 0.083, 0.1092, 0.4953], ["H", "4c", 0.1172, 0.7162, 0.0346], ["H", "4c", 0.1379, 0.8062, 0.4995], ["H", "4c", 0.1469, 0.1565, 0.3807], ["H", "4c", 0.1807, 0.8107, 0.7137], ["H", "4c", 0.1866, 0.1024, 0.8026], ["H", "4c", 0.1881, 0.7504, 0.8659], ["H", "4c", 0.2192, 0.8477, 0.0969], ["H", "4c", 0.2388, 0.951, 0.533], ["H", "4c", 0.2295, 0.0528, 0.9563], ["H", "4c", 0.2307, 0.1568, 0.2185], ["O", "4c", 0.0417, 0.6071, 0.3457], ["O", "4c", 0.1133, 0.3774, 0.9546], ["O", "4c", 0.1505, 0.4534, 0.2642], ["S", "4c", 0.0426, 0.9299, 0.1816], ["S", "4c", 0.2362, 0.8175, 0.3487]], "relaxed_in": "r²SCAN+rVV10", "before_relaxation": {"source": "a measured one from the Crystallography Open Database", "space_group": "C2", "cell": {"a": 14.047, "b": 7.928, "c": 11.588, "beta": 102.85}, "sites": [["C", "4c", 0.0204, 0, 0.3256], ["C", "4c", 0.0291, 0.4905, 0.6562], ["C", "4c", 0.0864, 0.601, 0.2448], ["C", "4c", 0.11, 0.0556, 0.4174], ["C", "4c", 0.1187, 0.3628, 0.0628], ["C", "4c", 0.1366, 0.7682, 0.2263], ["C", "4c", 0.1794, 0.9098, 0.4602], ["C", "4c", 0.1798, 0.7433, 0.1163], ["C", "4c", 0.1977, 0.4315, 0.1642], ["C", "4c", 0.23, 0.788, 0.797], ["C", "4c", 0.2467, 0.5893, 0.1298], ["H", "4c", 0.0038, 0.3773, 0.637], ["H", "4c", 0.0169, 0.9084, 0.6407], ["H", "4c", 0.0219, 0.0974, 0.7006], ["H", "4c", 0.0347, 0.5774, 0.1713], ["H", "4c", 0.0664, 0.5323, 0.6032], ["H", "4c", 0.0686, 0.4813, 0.73], ["H", "4c", 0.0699, 0.2914, 0.094], ["H", "4c", 0.0853, 0.0974, 0.4846], ["H", "4c", 0.1269, 0.7293, 0.0464], ["H", "4c", 0.1452, 0.8183, 0.4939], ["H", "4c", 0.1465, 0.1434, 0.3858], ["H", "4c", 0.1879, 0.8264, 0.7266], ["H", "4c", 0.1931, 0.1083, 0.8127], ["H", "4c", 0.1945, 0.7624, 0.857], ["H", "4c", 0.2161, 0.8424, 0.1054], ["H", "4c", 0.231, 0.9444, 0.5184], ["H", "4c", 0.2348, 0.0623, 0.9437], ["H", "4c", 0.2361, 0.1854, 0.2156], ["O", "4c", 0.046, 0.6118, 0.3434], ["O", "4c", 0.114, 0.391, 0.9598], ["O", "4c", 0.1535, 0.4637, 0.2631], ["S", "4c", 0.0462, 0.9348, 0.1854], ["S", "4c", 0.2375, 0.8247, 0.3478]]}}, "values": {"formation_energy_eV_per_atom": -0.232, "energy_above_hull_meV_per_atom": 164, "cohesive_energy_eV_per_atom": 4.4, "band_gap_eV": 3.09, "gap_is_direct": true, "least_direct_gap_eV": 3.09, "density_g_per_cm3": 1.45, "volume_Å3_per_atom": 8.81, "magnetic_order": "none", "covalent_groups_of_non_metals_per_formula_unit": {"C11H18O3S2": 1}, "dimensions_of_bonding": 0, "is_polar": true, "nearest_neighbours_Å": {"C–H": 1.09, "C–O": 1.21, "C–C": 1.52, "C–S": 1.81}, "neighbours": {"C1 and C7": "2 H at 1.09 Å (108 to 109° apart), 1 C at 1.52 Å and 1 S at 1.81 to 1.82 Å (C–C–S 114°)", "C2": "3 H at 1.09 Å and 1 O at 1.43 Å", "C3": "1 H at 1.11 Å, 2 O at 1.38 and 1.43 Å and 1 C at 1.53 Å", "C4, C8 and C11": "2 H at 1.09 to 1.10 Å (107 to 108° apart) and 2 C at 1.52 to 1.53 Å (C–C–C 111 to 113°)", "C5": "1 H at 1.11 Å, 1 O at 1.21 Å and 1 C at 1.52 Å (O–C–C 125°)", "C6": "2 C at 1.53 Å (107° apart) and 2 S at 1.82 and 1.83 Å", "C9": "1 O at 1.44 Å and 3 C (2 at 1.52 and 1 at 1.53 Å)", "C10": "3 H at 1.09 Å and 1 C at 1.53 Å", "H1, H2, H3, H4, H5, H6, H7, H8, H9, H10, H11, H12, H13, H14, H15, H16, H17 and H18": "1 C at 1.09 to 1.11 Å", "O1 and O3": "2 C at 1.38 to 1.44 Å (114° apart)", "O2": "1 C at 1.21 Å", "S1 and S2": "2 C at 1.81 to 1.83 Å (104 to 105° apart)"}, "lowest_mixture_of_other_formulas": [{"formula": "CH4", "space_group": "I-43m", "share_of_atoms": 0.441, "formation_energy_eV_per_atom": -0.258, "structure_is_from": "the Materials Project"}, {"formula": "H2O", "space_group": "R-3", "share_of_atoms": 0.265, "formation_energy_eV_per_atom": -1.067, "structure_is_from": "the Materials Project"}, {"formula": "C", "share_of_atoms": 0.235}, {"formula": "S", "share_of_atoms": 0.059}], "energy_above_that_mixture_meV_per_atom": 164}, "measured": ["Measured at 163 K: a = 14.047 Å, b = 7.928 Å, c = 11.588 Å and β = 102.85° (Overman and Velthuisen, Organic letters, 2004; COD 1506962). The relaxed volume is 4.8% smaller. In the measured cell, the relaxed fractional coordinates put every atom but H within 0.12 Å of its measured place, and every H within 0.28 Å. A measured place of H is often rough, above all where it was found with X-rays, which hardly see H and put it too near the atom that it is bonded to."], "notes_on_the_results": {"notes": ["DFT reaches this structure both by itself and after a learned potential has taken the relaxation's first steps. No distortion of lower symmetry was looked for, except any that an order of spins or orbitals brings, so the crystal may be unstable against one.", "The strongest bonds, judged by their lengths, form separate C₁₁H₁₈O₃S₂ groups, and the shortest contact between those is H–H at 2.17 Å. Between atoms other than H it is C–O at 3.15 Å.", "No moments survive from a start with parallel spins.", "The band gap is direct, at the zone-boundary point k = (1, 0, −0.5). The conduction bands are as low at the zone-boundary point k = (1, 0, 0), to within 0.01 eV. Here k is in the reciprocal axes of the conventional cell."]}, "run_times": {"relaxation_and_ground_state": ["The learned potential PET-MAD, first guess at the structure, which DFT may not use (68 atoms): 58 s on 4 vCPUs (AMD EPYC).", "r²SCAN+rVV10 single point, 2 runs (68 atoms, 18 k-points, spin-polarised): 18 to 20 s each on 16 vCPUs.", "r²SCAN+rVV10 relaxation, 4 runs (68 atoms): from 19 s (15 k-points, 6 steps) to 33 s (18 k-points, 12 steps) on 16 vCPUs (AMD EPYC), summing to 1.8 min.", "r²SCAN+rVV10 single point with band energies, 2 runs (68 atoms, 18 k-points): 24 s (bands at 22 k-points) and 40 s (bands at 55 k-points) on 16 vCPUs (AMD EPYC).", "Together these used 60 vCPU-minutes."]}}